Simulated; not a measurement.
{"formula": "Zn3BeSe4", "space_group": "I-42m", "property": "Pockels effect", "method": {"name": "r²SCAN perturbation theory for χ⁽²⁾, the Raman tensors, the Born charges and the vibrations at Γ, in a clamped cell at 0 K and at low optical frequency", "program": "The DFT code, with our own scripts for combining those by Veithen, Gonze and Ghosez's formula", "known_error": "In our tests on ten bulk crystals with gaps over 1.5 eV in r²SCAN, a main entry was typically 16% from the measured one and 0.6 to 1.3 times it, but three or four times off against films of AlN and GaN, and other entries were rougher."}, "notes": ["r is in Voigt's notation, with x, y and z along a, b and c. Symmetry gives the entries that aren't listed, and all change sign in the inverted crystal.", "Each largest value is over all polarisations of the light and directions of the field. The field's sense, which isn't given, is the one that makes r positive, and its parts' signs follow that.", "A field E changes the refractive index n by −n³rE/2.", "The remaining notes are on the crystal's structure and ground state.", "The gap in r²SCAN is typically 20 to 30% too narrow, by our tests."], "structure": {"cell": {"a": 5.542, "c": 11.049}, "sites": [["Zn", "2a", 0, 0, 0], ["Zn", "4d", 0, 0.5, 0.25], ["Be", "2b", 0, 0, 0.5], ["Se", "8i", 0.2342, 0.2342, 0.3815]], "relaxed_in": "r²SCAN", "starting_structure": "a calculated one from the Alexandria database"}, "values": {"largest_r_pm_per_V": 1.95, "largest_n3r_pm_per_V": 30.1, "largest_n3r_over_the_permittivity_along_the_field_pm_per_V": 3.31, "of_the_largest_r": {"light_polarised": "at θ = 55° from z and φ = 45° from x", "field": "at θ = 54° from z and φ = 45° from x", "electrons_part_pm_per_V": 1.86, "ions_part_pm_per_V": 0.09, "clamped_permittivity_along_the_field": 9.08, "vibrations_that_give_most": [{"frequency_cm-1": 449, "part_pm_per_V": -0.17, "kinetic_energy": "95% on Be"}, {"frequency_cm-1": 116, "part_pm_per_V": 0.17, "kinetic_energy": "50% on Zn and 48% on Se"}, {"frequency_cm-1": 111, "part_pm_per_V": 0.14, "kinetic_energy": "56% on Zn and 40% on Se"}]}, "r_pm_per_V": {"r63": 1.7, "r41": 1.69}, "electrons_parts_pm_per_V": {"r63": 1.6, "r41": 1.62}, "ions_parts_pm_per_V": {"r63": 0.1, "r41": 0.07}, "refractive_indices_for_light_polarised": {"across c": 2.491, "along c": 2.478}}, "ground_state": {"method": "r²SCAN", "program": "dft", "energy_above_hull_meV_per_atom": 10, "magnetic_order": "none"}, "notes_on_the_results": {"notes": ["The electrons' response keeps r²SCAN's own gap, which is about 2.5 eV on its k-mesh, though a mesh can miss the band edges. The cell is clamped, as above its acoustic resonances, so the part that a piezoelectric strain adds is left out.", "The product n³r is largest for about the same light and field as r.", "The ratio of n³r to the clamped permittivity along the field is largest for about the same light and field as r."]}, "run_times": {"this_property": ["r²SCAN DFPT Raman tensors and χ⁽²⁾ with their ground state (8 atoms, 4×4×4 k-mesh, 7×7×7 k-mesh for the density and further k-points of its own for the field's response): 75 s on 16 vCPUs (AMD EPYC).", "r²SCAN DFPT Γ-point phonons, permittivity and Born charges with their ground state (8 atoms, 5×5×5 k-mesh, further k-points of its own for the field's response): 26 s on 16 vCPUs (AMD EPYC).", "Together these used 27 vCPU-minutes."]}}